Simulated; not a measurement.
{"formula": "Sr2YAg5S6", "space_group": "C2/m", "property": "point defect", "of": {"defect": "Ag on Sr's site"}, "method": {"name": "HSE06 supercell at one k-point, with the atoms held where r²SCAN left them after a search in PBEsol, and corrected for its size", "program": "VASP 6.6.1, with our DFT code for the band gap and the permittivities, and pydefect 0.10.1 for the correction"}, "notes": ["Charges from +1 to −3 were calculated, in a supercell of 70 atoms whose images lie 11.2 Å apart. There, at one mean-value k-point, away from Γ, VASP relaxed 18 defect structures with PBEsol, and then, with r²SCAN, the best at each charge that the defect held. A relaxation stops, often at its first step in the second functional, once it is predicted to gain under 4 meV more in the first or 8 meV in the second, and that gain is counted. One that runs out of steps may have up to 50 meV left. The size correction (after Kumagai and Oba) uses a static permittivity of 13.9 to 15.1 by axis.", "Where Ag has a partly filled d or f shell, its levels are less sure, since its structures and spins come from semilocal functionals, and a hybrid too can misplace such a shell.", "Only the nearest neighbours are listed, so longer bonds may be left out.", "The remaining notes are on the crystal's structure and ground state.", "r²SCAN puts Cu's and Ag's filled d levels too high, so such a compound's gap is typically 0.6 to 1.1 eV too narrow, and can close."], "caution": "Some of these results are doubtful; see the notes after them.", "structure": {"cell": {"a": 13.724, "b": 4.048, "c": 11.226, "beta": 96.6}, "sites": [["Ag", "2a", 0, 0, 0], ["Ag", "4i", 0.0122, 0, 0.2509], ["Ag", "4i", 0.3479, 0, 0.0415], ["Sr", "4i", 0.2568, 0, 0.6953], ["Y", "2d", 0, 0.5, 0.5], ["S", "4i", 0.1289, 0, 0.4504], ["S", "4i", 0.1579, 0, 0.1135], ["S", "4i", 0.3998, 0, 0.271]], "relaxed_in": "r²SCAN", "starting_structure": "a calculated one, made by putting other elements into a structure from the Materials Project or the Crystallography Open Database and relaxing it with the learned potential PET-OMat"}, "values": {"host_band_gap_eV": 2.29, "stable_charges": [0, -1], "transition_levels": [{"charges": "0/-1", "above_valence_band_eV": null, "below_conduction_band_eV": null}]}, "ground_state": {"method": "r²SCAN", "program": "our DFT code", "energy_above_hull_meV_per_atom": 0, "magnetic_order": "none"}, "notes_on_the_results": {"notes": ["VASP then ran HSE06 on three of the defect's structures and on the perfect cell, with the atoms held. Those are the states that were stable in r²SCAN or might become so, with any other spin that lay lowest in PBEsol but that neither of the two could hold, and the hybrid hasn't tested any other charge. The valence-band top is the perfect cell's highest level, moved by r²SCAN's step from its k-point to the true top, and the gap of 2.3 eV is HSE06's by our DFT code.", "A carrier is widely spread in the hybrid. In so small a cell its exchange with itself and the size correction then make its level too deep, so that isn't settled. In our tests such acceptors came out 0.15 to 0.35 eV deeper than measured.", "As the Fermi level rises through the gap, the defect's charge goes from 0 to −1. (0/−1) isn't settled, and came out 0.18 eV above the valence-band top and 2.11 eV below the conduction-band bottom. No positive state was found to be stable in the gap.", "Counting from the valence-band top, the study from r²SCAN's energies, in the same gap, has (0/−1) not settled.", "At a charge of −1, it has 4 S at 2.71 Å and 3 Ag at 2.98 to 3.04 Å, where Sr had 7 S at 3.01 to 3.13 Å (of which 3 S are now 4.06 to 4.31 Å away), and lies 1.3 Å off the site. At a charge of 0, with one unpaired electron and 50% of the atoms' spin on one Ag and four S, it has 4 S at 2.68 Å and 3 Ag at 2.93 to 3.01 Å, where Sr had 7 S at 3.01 to 3.13 Å (of which 3 S are now 4.15 to 4.44 Å away), and lies 1.5 Å off the site.", "At a charge of 0 a carrier has a wide orbital, which in so small a cell gains up to 0.08 eV too much by exchange with itself, so it may be bound that much less. At a charge of 0 the structure wasn't relaxed in the hybrid, and may spread the hole too far in so polar a crystal, so its level may be deeper."], "on_the_method": {"known_error": "This sort of defect wasn't checked systematically, but donors' levels deeper than 0.1 eV were 0.3 eV from measured ones on average, and anion vacancies' 0.5 eV."}}, "run_times": {"this_property": ["Our DFT code, r²SCAN single point (14 atoms, 36 k-points): 16 s on 4 vCPUs (Intel Xeon Platinum 8488C).", "Our DFT code, HSE06 single point with band energies (14 atoms, 36 k-points, bands at 2 k-points): 69 s on 16 vCPUs (AMD EPYC).", "Our DFT code, r²SCAN single point with band energies (14 atoms, 96 k-points, bands at 4 k-points): 42 s on 4 vCPUs (Intel Xeon).", "Our DFT code, r²SCAN DFPT Γ-point phonons, permittivity and Born charges with their ground state (14 atoms, 60 k-points, further k-points of its own for the field's response): 82 s on 16 vCPUs (AMD EPYC).", "pydefect, finite-size charge corrections, 22 runs: 2 to 3 s each on 4 vCPUs (AMD EPYC), summing to 52 s.", "Its runs, timed or not, include those on the perfect crystal, and the semilocal search for the defect's structures."]}}